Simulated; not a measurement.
{"formula": "LaPdCuAl", "space_group": "R3m", "property": "relaxed structure and formation energy", "method": {"name": "r²SCAN", "program": "dft", "known_error": "On alloys and other crystals with few anions or none in our tests, it missed measured formation enthalpies by 0.05 eV per atom and volumes by 1.5% on average. Its competing phases and elements may have used any of our builds. Put on one zero, their energies agreed within 0.13 meV per atom in nine of ten, but about one magnetic run in fifty ended in another state."}, "notes": ["A learned potential took the relaxation's first steps, and DFT finished it. No distortion of lower symmetry was looked for, except any that an order of spins or orbitals brings, so the crystal may be unstable against one.", "The hull is built from a list of measured and predicted phases of these elements, in the same method. Most of those were relaxed by a learned potential and then loosely by DFT, which in a few left the potential's cell as it was.", "In our tests the cohesive energies of 22 transition metals missed by 0.4 eV per atom on average, and a compound carries its elements' errors in proportion.", "The states at the Fermi level are averaged over about 0.1 eV.", "The formation energy is relative to double hcp La, fcc Pd (ferromagnetic in r²SCAN, unlike the real metal; the moments lower that metal by about 10 meV per Pd atom), fcc Cu and fcc Al.", "Our list of phases has no other structure of this formula, so none was compared."], "values": {"formation_energy_eV_per_atom": -0.614, "energy_above_hull_meV_per_atom": 37, "cohesive_energy_eV_per_atom": 4.49, "band_gap_eV": 0.0, "states_at_fermi_level_per_eV_per_atom": 0.64, "unenhanced_sommerfeld_coefficient_mJ_per_K2_per_mol_of_atoms": 1.5, "density_g_per_cm3": 6.78, "volume_Å3_per_atom": 20.58, "magnetic_order": "none", "dimensions_of_bonding": 3, "is_polar": true, "nearest_neighbours_Å": {"Cu–Al": 2.57, "Pd–Al": 2.57, "La–Pd": 2.99}, "neighbours": {"La": "4 Pd (1 at 2.99 and 3 at 3.22 Å), 4 Cu (1 at 2.99 and 3 at 3.22 Å) and 6 Al (3 at 3.54 and 3 at 3.55 Å)", "Pd": "3 Al at 2.57 Å, 3 Cu at 2.70 Å and 4 La (1 at 2.99 and 3 at 3.22 Å)", "Cu": "3 Al at 2.57 Å, 3 Pd at 2.70 Å and 4 La (1 at 2.99 and 3 at 3.22 Å)", "Al": "3 Cu at 2.57 Å, 3 Pd at 2.57 Å and 6 La (3 at 3.54 and 3 at 3.55 Å) [distorted icosahedron]"}, "lowest_mixture_of_other_formulas": [{"formula": "La3Pd4Al4", "space_group": "Immm", "share_of_atoms": 0.423, "formation_energy_eV_per_atom": -0.875, "structure_is_from": "Alexandria"}, {"formula": "LaCu9Al4", "space_group": "I4/mcm", "share_of_atoms": 0.269, "formation_energy_eV_per_atom": -0.324, "structure_is_by_analogy": true}, {"formula": "LaPd", "space_group": "Cmcm", "share_of_atoms": 0.192, "formation_energy_eV_per_atom": -0.844, "structure_is_from": "the Materials Project"}, {"formula": "LaCu4Al", "space_group": "Cmmm", "share_of_atoms": 0.115, "formation_energy_eV_per_atom": -0.276, "structure_is_from": "the Materials Project"}], "energy_above_that_mixture_meV_per_atom": 37}, "structure": {"cell": {"a": 4.363, "c": 14.98}, "sites": [["La", "3a", 0, 0, 0], ["Pd", "3a", 0, 0, 0.1994], ["Cu", "3a", 0, 0, 0.8004], ["Al", "3a", 0, 0, 0.4995]], "relaxed_in": "r²SCAN", "before_relaxation": {"source": "a calculated one from the Alexandria database", "space_group": "R3m", "cell": {"a": 4.401, "c": 14.856}, "sites": [["La", "3a", 0, 0, 0], ["Pd", "3a", 0, 0, 0.2014], ["Cu", "3a", 0, 0, 0.7983], ["Al", "3a", 0, 0, 0.5004]]}}, "notes_on_the_results": {"notes": ["No lower state came from starting with parallel or opposed spins."]}, "run_times": {"relaxation_and_ground_state": ["The learned potential PET-MAD, first guess at the structure, which DFT may not use (4 atoms): 12 s on 4 vCPUs (AMD EPYC).", "r²SCAN single point, 7 runs: from 7 s (4 atoms, 448 k-points, light settings) to 19 s (8 atoms, 256 k-points, spin-polarised, light settings) on 4 vCPUs (AMD EPYC), summing to 79 s.", "r²SCAN single point, 2 runs (8 atoms, spin-polarised, light settings): 12 s (224 k-points) and 15 s (256 k-points) on 16 vCPUs (AMD EPYC).", "r²SCAN relaxation (4 atoms, 675 k-points, 6 steps): 19 s on 4 vCPUs (AMD EPYC).", "r²SCAN relaxation (4 atoms, 2,700 k-points, 5 steps): 16 s on 16 vCPUs (AMD EPYC).", "r²SCAN single point with band energies (4 atoms, 675 k-points, bands at 264 k-points): 16 s on 4 vCPUs (AMD EPYC).", "Together these used 20 vCPU-minutes."]}}